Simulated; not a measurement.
{"formula": "RbPb2Br5", "space_group": "I4/mcm", "property": "relaxed structure and ground state", "method": {"name": "revPBE+D3", "program": "dft", "in_general": "The crystal is relaxed with density functional theory in a plane-wave PAW code, using revPBE+D3, with spin. That is revPBE, a GGA functional, with the D3(BJ) correction for dispersion forces. DFT starts from a learned potential's guess (PET-MAD or PET-OMat) where that lies near the starting structure, and from the starting structure too where the guess goes far. A few collinear magnetic orders are tried wherever a moment survives, and the relaxation keeps the starting symmetry unless such an order lowers it. All this is at 0 K, for perfectly ordered crystals, without zero-point energy, spin–orbit coupling or a Hubbard U.", "caveats": ["Spin–orbit coupling, which is left out, may narrow this gap. In our tests on 186 insulators with lead, pooled over methods from PBE and r²SCAN to hybrids and G₀W₀, it took 0.3 eV off the gap in the median, and up to 1.4."]}, "values": {"volume_Å3_per_atom": 32.24, "density_g_per_cm3": 5.79, "formation_energy_eV_per_atom": -1.188, "band_gap_eV": 3.05, "least_direct_gap_eV": 3.2, "magnetic_order": "none"}, "structure": {"cell": {"a": 8.447, "c": 14.461}, "sites": [["Rb", "4a", 0, 0, 0.25], ["Pb", "8h", 0.163, 0.663, 0], ["Br", "4c", 0, 0, 0], ["Br", "16l", 0.1531, 0.6531, 0.3632]], "relaxed_in": "revPBE+D3", "starting_structure": "a measured one from the Crystallography Open Database", "before_relaxation": {"space_group": "I4/mcm", "cell": {"a": 8.41, "c": 14.5}, "sites": [["Rb", "4a", 0, 0, 0.25], ["Pb", "8h", 0.158, 0.658, 0], ["Br", "4c", 0, 0, 0], ["Br", "16l", 0.163, 0.663, 0.365]]}}, "measured": ["Measured at an unlisted temperature: a = 8.410 Å and c = 14.500 Å (Journal of the Chemical Society, page 119, 1937; COD 1010211). Cells that old were often given in kX units, and so may be 0.2% too short. The relaxed volume is 0.6% larger. In the measured cell, the relaxed fractional coordinates put every atom within 0.13 Å of its measured place."], "notes_on_the_results": {"notes": ["Relaxed RbPb₂Br₅: space group I4/mcm, 16 atoms in the primitive cell, 32.24 Å³ per atom, 5.79 g/cm³", "Neighbours: Rb has 10 Br (8 at 3.60 and 2 at 3.62 Å). Pb has 8 Br (2 at 2.96, 2 at 3.16 and 4 at 3.32 Å). Br1 has 4 Pb at 3.16 Å and 2 Rb at 3.62 Å. Br2 has 3 Pb (1 at 2.96 and 2 at 3.32 Å) and 2 Rb at 3.60 Å. The shortest Pb–Pb distance is 3.90 Å.", "Formation energy: −1.188 eV per atom, from bcc Rb (space group Im-3m), fcc Pb (space group Fm-3m) and solid Br₂ (space group Cmce).", "Magnetism: no moments survive from a start with parallel spins.", "Band gap (revPBE+D3): 3.05 eV, indirect, from a point near k = (0.56, 0, 0.03) to the zone-boundary point k = (0, 0, 1). The least direct gap is 3.20 eV, at the zone-boundary point k = (0, 0, 1). Spin–orbit coupling, which is left out, may narrow this gap. In our tests on 186 insulators with lead, pooled over methods from PBE and r²SCAN to hybrids and G₀W₀, it took 0.3 eV off the gap in the median, and up to 1.4. Here k is in the reciprocal axes of the conventional cell."]}, "run_times": {"this_calculation": ["revPBE+D3 single point, 2 runs (16 atoms): 9 s (75 k-points) and 18 s (16 k-points, spin-polarised) on 4 vCPUs.", "revPBE+D3 relaxation (16 atoms, 16 k-points, 6 steps): 18 s on 4 vCPUs (Intel Xeon).", "revPBE+D3 single point with band energies, 3 runs (16 atoms, 16 k-points): from 16 s (bands at 26 k-points) to 22 s (bands at 31 k-points) on 4 vCPUs (Intel Xeon), summing to 59 s.", "s-dftd3, D3 dispersion energies at several volumes (16 atoms): 1 s on 4 vCPUs (Intel Xeon).", "Together these used 7.0 vCPU-minutes."]}}